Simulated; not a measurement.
{"formula": "Ni6IrZn", "space_group": "P4/mmm", "property": "magnetocrystalline anisotropy and orbital moments", "method": {"name": "r²SCAN with spin–orbit coupling, in the projected form, by second variation, summed by tetrahedra, without the spins' canting", "program": "dft", "known_error": "On 20 ferromagnetic metals in our tests, given their measured structures and orders, it had the measured easy direction for 16 and the anisotropy constant within a factor of two for 10, but another order can reverse its sign. r²SCAN has no unique form for spins that can tilt. On 60 random magnets with small cells, in the DFT code but with smearing, older PAW data and coarser k-meshes, the spin–orbit part in its multicollinear form, which we trust less, differed from the projected form's by a median of 21%, and had the other sign for 6."}, "notes": ["The anisotropy field is 2K/M, the magnetic hardness is √(K/μ₀M²), and the bound on the energy product is for a coercivity as large as that field.", "With so heavy an element, second variation can be a third off a self-consistent result.", "The anisotropy is for 0 K, and includes the dipolar energy. We haven't tested the orbital moments against measurements.", "An element's sites are numbered as they come in the structure.", "The remaining notes are on the crystal's structure and ground state.", "The magnetic orders were compared without spin–orbit coupling, which is strong on Ir, and can change which is lowest.", "r²SCAN can give a metal moments that are too large, or that the real one lacks, and can choose the wrong order."], "structure": {"cell": {"a": 3.578, "c": 7.076}, "sites": [["Ni", "1a", 0, 0, 0], ["Ni", "1b", 0, 0, 0.5], ["Ni", "4i", 0, 0.5, 0.2521], ["Ir", "1c", 0.5, 0.5, 0], ["Zn", "1d", 0.5, 0.5, 0.5]], "relaxed_in": "r²SCAN", "starting_structure": "a calculated one from the Alexandria database"}, "values": {"anisotropy_constant_MJ_per_m3": 5.3, "anisotropy_energy_meV_per_magnetic_atom": 0.43, "easy_axis": "c", "direction_is_clear_of_the_k_point_error": true, "anisotropy_field_T": 21, "magnetic_hardness_parameter": 4.16, "bound_on_the_energy_product_kJ_per_m3": 77, "spin_magnetisation_T": 0.62, "orbital_moments_μB": {"spins along c": {"Ni1": 0.048, "Ni2": 0.027, "Ni3": 0.043, "Ir": 0.135}, "spins along a": {"Ni1": 0.051, "Ni2": 0.042, "Ni3": 0.038, "Ir": 0.165}}}, "ground_state": {"method": "r²SCAN", "program": "dft", "energy_above_hull_meV_per_atom": 9, "magnetic_order": "ferromagnetic"}, "notes_on_the_results": {"notes": ["Spin–orbit coupling is added to the collinear state by second variation. In r²SCAN the spin moments within atomic spheres are Ni1 0.76, Ni2 0.67, Ni3 0.74, Ir 0.85, Zn −0.04 μB. The magnetic atoms are taken to be those of Ni1, Ni2, Ni3 and Ir.", "The easy axis is c. Spins at right angles to it, along a, cost 0.43 meV per magnetic atom more, so K = 5.30 MJ/m³, to within about 0.21 from the k-points and how they are summed.", "In meV per magnetic atom, the energy along a less that along c is made of +0.42 from spin–orbit coupling in second variation with smearing, +0.01 from removing the smearing and +0.00 from the dipolar fields between the atoms (without a sample's shape). Half the change in each element's spin–orbit energy is Ni −0.11, Ir +0.49, Zn +0.00. That splits what two elements cause together equally between them, and would add up to the first part if second order were exact.", "Orbital moments are means over a site's atoms, projected on orthogonalised (Löwdin) atomic orbitals, in second variation, and positive where parallel to the atom's spin.", "The dipolar part is summed over the spin density of the run without spin–orbit coupling. It leaves out each atom's field on itself, taking an atom to be all the points that lie nearest to it.", "In its projected form, r²SCAN sees the spin density only along the direction that is being tested, so a tilt of the spins away from that direction has no exchange field. Symmetry lets the spins cant when they lie along some of these directions. The projected form leaves out the energy of that canting, which can exceed the whole anisotropy, and reverse its sign.", "The finest k-mesh has 3,456 points. The directions' energies are summed on it by tetrahedra, which have no smearing but converge more slowly with the k-mesh. The density, the spin and orbital moments and the elements' shares have a Gaussian smearing of 0.1 eV. The PAW data and the cutoff, of 627 eV, are the defaults of the DFT code."]}, "run_times": {"this_property": ["r²SCAN single point (8 atoms, 432 k-points, spin-polarised): 30 s on 4 vCPUs (Intel Xeon).", "NumPy and SciPy, dipolar sum over the spin density: 5 s on 4 vCPUs (Intel Xeon).", "r²SCAN single point with force-theorem magnetic anisotropy, continued from the converged state (8 atoms, 432 k-points, 3,456-point k-mesh for the non-self-consistent bands, spin-polarised): 4.2 min on 4 vCPUs (Intel Xeon).", "Together these used 19 vCPU-minutes."]}}